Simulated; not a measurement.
{"formula": "CsAuUTe3", "space_group": "Cmcm", "property": "magnetic ordering temperature, exchange couplings and magnons", "method": {"name": "r²SCAN linear response, with a classical Monte Carlo", "program": "The DFT code and UppASD 6.0.2", "known_error": "Our tests had too few crystals with such spins to give its error."}, "notes": ["These values belong to the calculated collinear order, which may well not be the real one, and another order would have others.", "The spins are turned slightly, with all the electrons free to relax, and the energy is mapped on E = −Σ J e·e over pairs of unit vectors, so a positive J favours parallel spins.", "The response is on a k-mesh of 45 points, with 252 empty bands and a smearing of 0.05 eV.", "The Curie–Weiss temperature is much rougher than an ordering temperature, and can have the wrong sign where couplings compete.", "With the same couplings, quantum spins S would have mean-field and Curie–Weiss temperatures (S + 1)/S times as large as these classical ones.", "The remaining notes are on the crystal's structure and ground state.", "A partly filled 5f shell has several states in r²SCAN, and a calculation can end in one that is up to 0.1 eV per atom above the lowest, with another gap and another ranking of the magnetic orders.", "The ground state's moments on uranium are the spins alone, without the orbital moments that spin–orbit coupling brings. The real moments on uranium, and their order, may be quite different, or they may vanish.", "Spin–orbit coupling, which is left out, splits the 5f bands of uranium, and may change the band gap markedly.", "With moments on an open 5f shell, the gap in r²SCAN+rVV10 was typically one to two thirds of HSE06's in our tests, both without spin–orbit coupling, which may narrow them.", "r²SCAN+rVV10 can choose the wrong magnetic order, or give one to a crystal that really has none."], "caution": "Some of these results are doubtful; see the notes after them.", "values": {"neel_temperature_K": null}, "structure": {"cell": {"a": 4.394, "b": 16.778, "c": 11.434}, "sites": [["Cs", "4c", 0, 0.2508, 0.25], ["Au", "4c", 0, 0.5389, 0.25], ["U", "4a", 0, 0, 0], ["Te", "4c", 0, 0.936, 0.25], ["Te", "8f", 0, 0.3737, 0.5481]], "relaxed_in": "r²SCAN+rVV10", "starting_structure": "a calculated one from the Materials Project"}, "ground_state": {"method": "r²SCAN+rVV10", "program": "dft", "energy_above_hull_meV_per_atom": 0, "magnetic_order": "antiferromagnetic"}, "notes_on_the_results": {"notes": ["Because of the f moments of U, none of the figures below is given as a value.", "In this calculation it is an insulator. Its spins are U 2.02 μB, with what they induce around them. Spin–orbit coupling is left out, and the functional describes the f moments of U badly, so what follows may be far from the truth.", "The chief couplings in meV, each with the first atom's number of such neighbours and how their spins lie: U–U +3.19 (2 at 4.39 Å, opposed), +4.18 (2 at 5.72 Å, parallel), +0.15 (4 at 7.21 Å, opposed), +0.15 (2 at 8.79 Å, parallel), −0.13 (2 at 10.67 Å, opposed), −0.04 (2 at 10.67 Å, parallel). They are chosen by strength, number and nearness, and the strongest left out is U–U −0.37 (2 at 11.43 Å, parallel).", "All of one atom's couplings add up to: U +1.32 meV. In such a sum each counts as positive where it favours this order. The model fades them out between 7 and 14 Å, and each sum is of the faded ones, though the chief couplings are given whole. Couplings that aren't listed change these sums markedly. In the model, parallel spins lie 6.8 meV per spin below this order, with the structure held.", "Cooled in UppASD, the model ends in another collinear order, 7.0 meV per spin below this order. That gain is 91.6% of the cooled state's energy. In that state the U–U pairs at 4.39 Å that are opposed in this order have a mean cosine of +1.00, and the U–U pairs at 7.21 Å that are opposed in this order have a mean cosine of +1.00.", "In a classical Monte Carlo (UppASD) the cooled state orders at 32 K, against 59 K in mean field. That state isn't the collinear order that was calculated. Couplings from small turns may not hold so far from the calculated order, so they suggest only that turning some spins would lower it. The Curie–Weiss temperature is +58 K.", "In our tests this response put near neighbours' couplings up to about 4 meV too far in favour of the order that it started from. With couplings as weak as these, that can decide whether the order is stable, and raise its temperature and its magnons' energies and speeds."]}, "run_times": {"this_property": ["r²SCAN single point (24 atoms, 20 k-points, spin-polarised, light settings): 96 s on 16 vCPUs (AMD EPYC).", "r²SCAN single point with exchange couplings (24 atoms, 45 k-points, spin-polarised): 16 min on 32 vCPUs (AMD EPYC).", "UppASD, classical Heisenberg Monte Carlo temperature scan with the model's ground state (4 spins and 100 couplings per cell, supercells of some thousands of spins): 26 s on 16 vCPUs (Intel Xeon).", "Together these used 8.8 vCPU-hours."]}}